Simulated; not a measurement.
{"formula": "Pb2Zr3S8", "space_group": "C2/m", "property": "Bader charges", "method": {"name": "r²SCAN+rVV10, with Bader's analysis of the density", "program": "our DFT code", "known_error": "In our tests on over 100 crystals, our DFT code's and VASP's mean charges of an element differed by 0.01 e in the median, and by about 0.3 e at most, in perchlorates, where our DFT code's match a calculation with all the electrons."}, "notes": ["Sites are numbered by element in the order of the structure's list, and are given only where an element's atoms differ by 0.05 e or more.", "A Bader charge is not an oxidation state: in a salt it's usually smaller, and in an alloy it also counts how the atoms share the space.", "Our own script averages the atoms' charges, and gives any maximum of the density on a bond between two like atoms of a non-metal or metalloid to those atoms.", "The values leave out spin–orbit coupling."], "caution": "The crystal's structure or ground state is in some doubt; see the notes after the results.", "values": {"mean_charges_e": {"Pb": 1.19, "Zr": 2.2, "S": -1.12}, "charges_of_unlike_sites_e": {"S1": -1.18, "S2": -1.08, "S3": -1.11}, "mean_basin_volumes_Å3": {"Pb": 25.7, "Zr": 12.5, "S": 29.8}}, "structure": {"cell": {"a": 14.096, "b": 7.501, "c": 6.518, "beta": 108.08}, "sites": [["Pb", "4i", 0.2667, 0, 0.8384], ["Zr", "2a", 0, 0, 0], ["Zr", "4h", 0, 0.2609, 0.5], ["S", "4i", 0.1045, 0, 0.3988], ["S", "4i", 0.3855, 0, 0.5468], ["S", "8j", 0.108, 0.2354, 0.8976]], "relaxed_in": "r²SCAN+rVV10", "starting_structure": "a calculated one from the Alexandria database"}, "ground_state": {"method": "r²SCAN+rVV10", "program": "our DFT code", "energy_above_hull_meV_per_atom": 35, "magnetic_order": "none"}, "notes_on_the_results": {"notes": ["The remaining notes are on the crystal's structure and ground state.", "Spin–orbit coupling narrows the gap in r²SCAN+rVV10 little, if at all. In our tests on such compounds of Pb, Bi or Po, that gap was typically 20 to 30% narrower than HSE06's, which may itself be too wide."]}, "run_times": {"this_property": ["Our DFT code, r²SCAN+rVV10 single point with Bader charges (13 atoms, 135 k-points): 11 s on 16 vCPUs (AMD EPYC)."]}}